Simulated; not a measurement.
{"formula": "CaCu2S2", "space_group": "P-3m1", "property": "point defect", "of": {"defect": "interstitial S"}, "method": {"name": "HSE06 supercell at one k-point, with the atoms held where r²SCAN left them after a search in PBEsol, and corrected for its size", "program": "VASP 6.6.1, with our DFT code for the band gap and the permittivities, and pydefect 0.10.1 for the correction", "known_error": "This sort of defect wasn't checked systematically, but donors' levels deeper than 0.1 eV were 0.3 eV from measured ones on average, and anion vacancies' 0.5 eV."}, "notes": ["Charges from 0 to −2 were calculated, in a supercell of 60 atoms whose images lie 10.1 Å apart. There, at one mean-value k-point, away from Γ, VASP relaxed eleven defect structures with PBEsol, and then, with r²SCAN, the best at each charge that the defect held. A relaxation stops, often at its first step in the second functional, once it is predicted to gain under 4 meV more in the first or 8 meV in the second, and that gain is counted. One that runs out of steps may have up to 50 meV left. The size correction (after Kumagai and Oba) uses a static permittivity of 12.3 to 13.0 by axis.", "Only its likeliest places were calculated, so a lower one may have been missed. Only the nearest neighbours are listed, so longer bonds may be left out.", "The remaining notes are on the crystal's structure and ground state.", "r²SCAN puts Cu's and Ag's filled d levels too high, so such a compound's gap is typically 0.6 to 1.1 eV too narrow, and can close."], "caution": "Some of these results are doubtful; see the notes after them.", "structure": {"cell": {"a": 3.894, "c": 6.506}, "sites": [["Ca", "1a", 0, 0, 0], ["Cu", "2d", "1/3", "2/3", 0.3744], ["S", "2d", "1/3", "2/3", 0.7412]], "relaxed_in": "r²SCAN", "starting_structure": "a measured one from the Crystallography Open Database"}, "values": {"host_band_gap_eV": 2.42, "stable_charges": [0, -2], "further_charges_may_be_stable": true, "transition_levels": [{"charges": "0/-2", "above_valence_band_eV": 1.78, "below_conduction_band_eV": 0.64}]}, "ground_state": {"method": "r²SCAN", "program": "our DFT code", "energy_above_hull_meV_per_atom": 17, "magnetic_order": "none"}, "notes_on_the_results": {"notes": ["VASP then ran HSE06 on four of the defect's structures and on the perfect cell, with the atoms held. Those are the states that were stable in r²SCAN or might become so, and the hybrid hasn't tested any other charge. The valence-band top is the perfect cell's highest level, moved by r²SCAN's step from its k-point to the true top, and the gap of 2.4 eV is HSE06's by our DFT code.", "As the Fermi level rises through the gap, the defect's charge goes from 0 to −2. (0/−2) lies 1.78 eV above the valence-band top and 0.64 eV below the conduction-band bottom. It takes more than one electron at once (negative U), and there the charge −1 lies 0.38 eV higher. No positive state was found to be stable in the gap.", "Counting from the valence-band top, the study from r²SCAN's energies, in the same gap, has (0/−2) at 1.80 eV.", "At a charge of −2, it has 5 Cu at 2.21 to 2.83 Å and 2 Ca at 2.90 Å. At a charge of 0, it has 1 S at 2.03 Å and 3 Cu at 2.27 to 2.35 Å, and one S atom has moved 0.9 Å away from it.", "No run was made at a positive charge, since the search stops where PBEsol shows no level of the defect's own for more holes, so such a state isn't ruled out.", "HSE06 often makes so wide a gap too narrow, by a few tenths of an eV or, in the widest, by over 2 eV, so levels may lie further from one edge or both than is given, and one just inside the true gap may be missed.", "The remaining notes are on the crystal's structure and ground state.", "Only estimates put some other structures of this formula higher, so one may still be lower. They rest partly on a stored DFT result in our DFT code's r²SCAN+rVV10, shifted by a fit to the scale of our DFT code's r²SCAN, and partly on a structure that a learned potential relaxed, and DFT didn't."]}, "run_times": {"this_property": ["Our DFT code, r²SCAN single point (5 atoms, 144 k-points): 5 s on 4 vCPUs (AMD EPYC).", "Our DFT code, HSE06 single point with band energies (5 atoms, 144 k-points, bands at 2 k-points): 21 s on 16 vCPUs (AMD EPYC).", "Our DFT code, r²SCAN single point with band energies (5 atoms, 243 k-points, bands at 4 k-points): 5 s on 4 vCPUs (AMD EPYC).", "Our DFT code, r²SCAN DFPT Γ-point phonons, permittivity and Born charges with their ground state (5 atoms, 196 k-points, further k-points of its own for the field's response): 46 s on 4 vCPUs (AMD EPYC).", "pydefect, finite-size charge corrections, 15 runs: 2 to 6 s each on 4 vCPUs, summing to 47 s.", "Its runs, timed or not, include those on the perfect crystal, and the semilocal search for the defect's structures."]}}